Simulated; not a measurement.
{"formula": "LaB6", "space_group": "Pm-3m", "property": "electric field gradients and quadrupole couplings", "method": {"name": "r²SCAN", "program": "dft", "known_error": "In our tests on 74 crystals, 83 quadrupole couplings of various elements lay typically 10% from the measured ones, and within 25% four times in five, though small ones can be far off."}, "notes": ["The gradients are for atoms at rest. Vzz is the tensor's principal value of largest size. A coupling is the size of eQVzz/h, for the isotope's tabulated quadrupole moment Q (Stone, IAEA, INDC(NDS)-0833, 2021)."], "values": {"sites": {"La": {"Vzz_1e21_V_per_m2": 0.0}, "B": {"Vzz_1e21_V_per_m2": -1.0, "asymmetry": 0.0, "Vzz_axis": "along ⟨100⟩ (towards a neighbouring B)", "isotope": "11B", "quadrupole_coupling_size_MHz": 0.985, "highest_NQR_line_MHz": 0.493}}}, "structure": {"cell": {"a": 4.153}, "sites": [["La", "1a", 0, 0, 0], ["B", "6f", 0.2, 0.5, 0.5]], "relaxed_in": "r²SCAN", "starting_structure": "a measured one from the Crystallography Open Database"}, "ground_state": {"method": "r²SCAN", "program": "dft", "energy_above_hull_meV_per_atom": 0, "magnetic_order": "none"}, "notes_on_the_results": {"notes": ["By Löwdin's projections, B's p orbital along the axis of Vzz holds 0.91 electrons, and the two across it 0.79 each on average. These counts move charge from anions to cations, so they compare only between sites with like neighbours, and to about 0.03 electron. So small an imbalance says little about the gradient."]}, "run_times": {"this_property": ["r²SCAN single point with electric field gradients, 2 runs (7 atoms): 9 s (2,916 k-points) and 12 s (5,488 k-points) on 4 vCPUs (Intel Xeon).", "r²SCAN single point (7 atoms, 1,372 k-points): 3 s on 4 vCPUs (AMD EPYC).", "Together these used 96 vCPU-seconds."]}}